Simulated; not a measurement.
{"defect": "a vacancy of Mo", "place": "in the electrode's outer plane at interface 1", "stack": "amorphous Al₂O₃ between Mo(110) electrodes with 6.2 more O per nm²", "series": ["The electrode's outermost Mo site at interface 1, in a stack of amorphous Al₂O₃ between Mo(110) electrodes with 6.2 more O per nm², by what takes it", "A vacancy of Mo, in a stack of amorphous Al₂O₃ between Mo(110) electrodes with 6.2 more O per nm², by its depth"], "model": "The clean cell has 259 atoms and an area of 112 Å², with sides of 10.3 and 10.9 Å. It repeats the electrode and the oxide with no vacuum, so it's a shorted capacitor with two interfaces, whose outer planes of metal are 19.3 Å apart. The electrode is 5 atomic planes of bcc Mo(110). It has r²SCAN's lattice. The oxide has 7 O atoms beyond its formula for each interface. So thin a glass lies partly in layers along the electrodes. The learned potential PET-MAD melted the oxide and cooled it over 19 ps to its bulk's density, with springs that kept the electrode whole and the layers from mixing. r²SCAN took one of 3 such stacks, in which less space charge was frozen than in the lowest, tried 14 local disturbances on it (none of the last round lowered it by over 0.06 eV), and relaxed its atoms and period. It is one model, and a real interface has many structures. A barrier comes from a straight line through the oxide's inner potentials, extended towards the metal, though in a glass they can bend. ", "method": "Plane-wave PAW DFT, with waves that fade out about a cutoff of 510 eV and end at 561, a shifted 2×2×1 k-mesh and 0.2 eV of Gaussian smearing, extrapolated to none. The meta-GGA r²SCAN relaxed all the atoms. The screened hybrid HSE06, the meta-GGA LAK and the GGA PBEsol are single points on its structures. Each functional's last run had a search for lower electronic states, and a free spin unless a note says otherwise. A hybrid gives the oxide the widest gap of these, and is the least suited to the metal. The learned potential PET-MAD relaxed 20 starts at this site. r²SCAN relaxed 3 of the resulting forms. Before r²SCAN's lowest form was chosen, another learned potential relaxed 64 distortions of the best so far, and r²SCAN relaxed 2 of the new forms that it gave. The lattice is the clean stack's. Every formation energy includes r²SCAN's step to a 4×4×1 mesh, which is +0.06 eV. The oxide's band edges are its bulk's in the same functional, lined up by the potential at its inner atoms. A glass's lie in the tails of its bands. The cell is neutral, so any charge on the defect comes from the electrodes, whose Fermi level sets it. Every value is for this cell's 8.9 × 10¹³ defects per cm², with no correction to a lone defect. Inside the oxide that density favours smaller charges, lowers a positive defect's levels and raises a negative one's. No value has vibrations or temperature.", "known_errors": "Against 10 measured barriers for electrons, in stacks with stoichiometric interfaces, HSE06 was 1.34 eV off on average (42% of their size), mostly too low. That failed our check, as it did no better between like cases than predicting no change. Against 8 measured barriers for electrons, in stacks with oxidised interfaces, HSE06 was 0.80 eV off on average (25% of their size), mostly too low. That failed our check, as it did no better between like cases than predicting no change. A defect's shift of the barrier had the measured sign in 9 of 9 cases in HSE06, as a median over sites, though 7 of those medians were under 0.1 eV. No formation energy or size of a shift was checked. Where this model's barriers differ from a real gate's, a defect inside the oxide can take another charge there, and its energy differs by about its charge times that. In r²SCAN, doubling the cell's area (at one k-point) lowered the formation energies of charged defects inside the oxide by 0.07 to 0.21 eV in HfO₂ (four cases, averaging 3.5% of their mean size) and by 0.4 to 0.5 eV in SiO₂ (three, 23%). It moved two in amorphous Al₂O₃ by −0.1 and +0.7 eV, the second of which had rebuilt the small cell's glass, and two at an interface by up to 0.06 eV. A harder search, from other random starts, agreed within 0.02 eV in 22 of 23 sampled cases, and lowered one O vacancy in a glass by 1.4 eV (23%). Both used only PET-MAD. Further starts from another learned potential lowered 5 of 50 cases by over 0.1 eV, by a median of 0.4 eV (19%) and up to 4.8, and the method says whether this case had those. No search annealed, so a lower form can still be missed, above all in a glass.", "conventions": "A formation energy exchanges atoms with bcc Mo. A solid element has its r²SCAN structure and no spin, and a hybrid's energy for a metal is a doubtful zero. Edges and peaks count from the Fermi level, and the near atoms' places from the defect, with z rising through the oxide from interface 1 to 2. The barrier runs from the Fermi level to the oxide's conduction edge. The bands' shift fades towards a far electrode because the two are shorted. The barrier's shift follows that of the bands back to the nearer interface, and a positive one raises the electrode's effective work function.", "the_site_in_the_clean_stack_in_r²SCAN": [{"atom": "Mo72", "bonds_angstrom": ["O 2.29", "O 2.29", "O 2.38", "Mo 2.50", "Mo 2.73", "Mo 2.84", "Mo 2.92", "Mo 3.26", "Mo 3.29"], "bader_charge": 0.61}], "formation_energy_eV": {"HSE06": 1.37, "LAK": 1.22, "r²SCAN": 1.34, "PBEsol": 1.43}, "electron_barrier_of_the_clean_interface_eV": {"HSE06": 1.79, "LAK": 1.5, "r²SCAN": 1.46, "PBEsol": 1.01}, "shift_of_that_barrier_eV": {"HSE06": 0.23, "LAK": 0.22, "r²SCAN": 0.22, "PBEsol": 0.21}, "agreement_of_the_functionals": {"formation_energy": "the same sign in all, with a spread of 0.21 eV, or 16% of its mean size", "shift_of_the_barrier": "the same sign in all, with a spread of 0.02 eV, or 9% of its mean size"}, "relaxed_structure": {"r²SCAN": {"bonds_angstrom": {"O216": {"Al131": 1.81, "Mo77": 1.97, "Mo73": 2.06}, "O165": {"Al201": 1.85, "Mo79": 2.16, "Mo76": 2.2, "Mo80": 2.23}, "O163": {"Al197": 1.69, "Al201": 1.72}, "Mo68": {"O215": 2.11, "Mo65": 2.61, "Mo75": 2.62, "Mo51": 2.71, "Mo56": 2.72, "Mo69": 2.72, "Mo55": 3.01, "Mo71": 3.19, "Mo73": 3.25}, "Mo73": {"O216": 2.06, "O193": 2.23, "Mo61": 2.6, "Mo69": 2.62, "Mo74": 2.63, "Mo56": 2.7, "Mo60": 3.07, "Mo57": 3.16, "Mo68": 3.25}, "Mo55": {"Mo56": 2.67, "Mo59": 2.69, "Mo62": 2.71, "Mo40": 2.74, "Mo75": 2.76, "Mo51": 2.77, "Mo43": 2.78, "Mo68": 3.01, "Mo79": 3.12, "Mo58": 3.16, "Mo60": 3.17, "Mo36": 3.17, "Mo47": 3.2}}, "distances_across_the_vacancy_angstrom": {"O216–Mo73": {"now": 2.06, "clean": 2.07}, "O165–O163": {"now": 2.78, "clean": 2.56}, "Mo60–Mo59": {"now": 2.66, "clean": 2.64}, "Mo55–Mo59": {"now": 2.69, "clean": 2.67}, "Mo73–Mo56": {"now": 2.7, "clean": 2.69}, "Mo55–Mo56": {"now": 2.67, "clean": 2.69}}, "broken_bonds_angstrom": {"Mo76–O247": 2.64}, "largest_move_of_a_host_atom_angstrom": {"within 5 Å": 0.31, "beyond": 0.19}, "near_atoms_angstrom": {"O216": [-2.06, -0.77, 1.09], "O163": [0.51, 0.31, 2.38], "O165": [1.48, -1.88, 0.97], "Mo68": [-0.24, 2.59, -0.28], "Mo79": [2.71, -0.62, -0.29], "Mo55": [1.11, 0.97, -2.43], "Mo73": [-2.78, 0.56, -0.32], "Mo60": [-1.27, -1.12, -2.39], "Mo76": [0.04, -3.02, -0.24], "Al201": [1.32, -1.17, 2.67], "Mo77": [-2.37, -2.22, -0.21], "Mo59": [1.32, -1.71, -2.45], "Mo75": [2.36, 2.26, -0.33], "Mo56": [-1.49, 1.58, -2.47], "O215": [-0.36, 2.98, 1.79], "Al197": [0.45, 1.91, 2.93], "O250": [3.34, 1.07, 1.08], "Al131": [-3.23, -0.74, 2.46], "Mo80": [2.76, -3.23, -0.26], "Mo69": [-2.89, 3.18, -0.32], "Mo62": [3.74, 0.33, -2.51], "O193": [-4.41, -0.03, 1.08], "Mo51": [0.84, 3.73, -2.5], "Mo61": [-3.93, -0.4, -2.44], "Mo40": [-0.06, -0.03, -4.7], "Mo74": [5.02, 1.29, -0.28], "Mo65": [-0.7, 5.16, -0.37], "Mo58": [3.51, 3.03, -2.46], "Mo71": [1.98, 4.88, -0.4], "Mo57": [-4.18, 2.33, -2.53], "Mo36": [-0.33, 2.66, -4.7], "Mo47": [2.54, -0.71, -4.75], "Mo43": [2.3, 2.03, -4.7]}}}, "other_minima_without_the_electronic_search": {"r²SCAN": [{"eV_higher": 0.66}, {"eV_higher": 0.99}]}, "electrons": {"HSE06": {"oxide_edges_nearest_the_defect_in_the_clean_stack_eV": {"valence": -3.65, "conduction": 1.79}, "bader_charges": {"O216": -1.33, "O165": -1.4, "O163": -1.68, "Mo68": 0.4, "Mo73": 0.5, "Mo55": 0.07}, "their_changes_from_the_clean_stack": {"O216": 0.02, "O165": 0.02, "O163": -0.05, "Mo68": 0.09, "Mo73": 0.02, "Mo55": 0.01}, "spin_on_the_near_atoms_muB": 0.0, "shift_of_the_oxide's_bands_eV_by_distance_from_that_interface": {"4 Å": 0.21, "7 Å": 0.16, "10 Å": 0.12, "13 Å": 0.08, "16 Å": 0.04}}, "LAK": {"oxide_edges_nearest_the_defect_in_the_clean_stack_eV": {"valence": -2.98, "conduction": 1.5}, "bader_charges": {"O216": -1.35, "O165": -1.42, "O163": -1.69, "Mo68": 0.39, "Mo73": 0.48, "Mo55": 0.09}, "their_changes_from_the_clean_stack": {"O216": 0.02, "O165": 0.02, "O163": -0.05, "Mo68": 0.08, "Mo73": 0.01, "Mo55": 0.01}, "spin_on_the_near_atoms_muB": 0.0, "shift_of_the_oxide's_bands_eV_by_distance_from_that_interface": {"4 Å": 0.2, "7 Å": 0.15, "10 Å": 0.11, "13 Å": 0.07, "16 Å": 0.04}}, "r²SCAN": {"oxide_edges_nearest_the_defect_in_the_clean_stack_eV": {"valence": -2.92, "conduction": 1.46}, "bader_charges": {"O216": -1.32, "O165": -1.39, "O163": -1.68, "Mo68": 0.4, "Mo73": 0.49, "Mo55": 0.07}, "their_changes_from_the_clean_stack": {"O216": 0.02, "O165": 0.02, "O163": -0.05, "Mo68": 0.09, "Mo73": 0.01, "Mo55": 0.02}, "spin_on_the_near_atoms_muB": 0.0, "shift_of_the_oxide's_bands_eV_by_distance_from_that_interface": {"4 Å": 0.2, "7 Å": 0.15, "10 Å": 0.11, "13 Å": 0.07, "16 Å": 0.04}}, "PBEsol": {"oxide_edges_nearest_the_defect_in_the_clean_stack_eV": {"valence": -2.6, "conduction": 1.01}, "bader_charges": {"O216": -1.27, "O165": -1.33, "O163": -1.63, "Mo68": 0.38, "Mo73": 0.49, "Mo55": 0.05}, "their_changes_from_the_clean_stack": {"O216": 0.02, "O165": 0.02, "O163": -0.05, "Mo68": 0.09, "Mo73": 0.01, "Mo55": 0.01}, "spin_on_the_near_atoms_muB": 0.0, "shift_of_the_oxide's_bands_eV_by_distance_from_that_interface": {"4 Å": 0.18, "7 Å": 0.14, "10 Å": 0.1, "13 Å": 0.07, "16 Å": 0.03}}}, "run_times": ["search of the defect's forms with the learned potential PET-MAD (258 atoms): 275 s on 16 vCPUs (Intel Xeon).", "relaxation with r²SCAN, 6 runs (258 to 259 atoms): 69 to 424 s each on 16 vCPUs (AMD EPYC, Intel Xeon).", "single point with r²SCAN, 4 runs (258 to 259 atoms): 315 to 1,111 s each on 16 vCPUs (AMD EPYC).", "relaxations with a learned potential, and not DFT (258 atoms): 14 s on one shared H100.", "single point with HSE06, 2 runs (258 to 259 atoms): 155 to 164 s each on one H200.", "single point with LAK, 2 runs (258 to 259 atoms): 894 to 1,754 s each on 16 vCPUs (AMD EPYC).", "single point with PBEsol, 2 runs (258 to 259 atoms): 379 to 535 s each on 16 vCPUs (AMD EPYC)."]}